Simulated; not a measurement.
{"formula": "Rb3Pu3SbSe8", "space_group": "R-3m", "property": "relaxed structure and formation energy", "method": {"name": "r²SCAN+rVV10", "program": "dft", "known_error": "On compounds of Pa to Cm in our tests, with or without rVV10, it missed over 50 measured formation enthalpies by 0.07 to 0.08 eV per atom and 147 volumes by 2.2% on average."}, "notes": ["A learned potential took the relaxation's first steps, and DFT finished it. No distortion of lower symmetry was looked for, except any that an order of spins or orbitals brings, so the crystal may be unstable against one.", "The values with spin–orbit coupling rest on a further run, with no atom moved and the spins started along c. All the others leave it out. With Pa to Cm we haven't tested the coupling's effect on the formation energy against measurement, and it can differ much between functionals and between programs.", "The hull is built from a list of measured and predicted phases of these elements, in the same method. Most of those were relaxed by a learned potential and then loosely by DFT, which in a few left the potential's cell as it was.", "In our tests the cohesive energies of Th to Cm missed by up to 1 eV per atom.", "The density takes Pu's mass number as 244.", "The states at the Fermi level are averaged over about 0.1 eV.", "A label such as Se1 counts that element's sites, in the structure's order.", "The formation energy is relative to bcc Rb, distorted δ-Pu (not its usual form, antiferromagnetic in r²SCAN+rVV10, unlike the real metal), rhombohedral Sb and trigonal Se.", "Our list of phases has no other structure of this formula, so none was compared.", "A partly filled 5f shell has several states in r²SCAN, and a calculation can end in one that is up to 0.1 eV per atom above the lowest, with another gap and another ranking of the magnetic orders.", "The moments on plutonium are the spins alone, without the orbital moment, which opposes the spin and is usually as large or larger. The real moments on plutonium, and their order, may be quite different, or they may vanish. With five 5f electrons plutonium's real moment is about 1 μB at most, and with six it is zero, so a larger spin here doesn't mean a larger real moment.", "Plutonium has no stable isotope, so this crystal is radioactive.", "r²SCAN+rVV10 can give a metal moments that are too large, or that the real one lacks, and can choose the wrong order."], "caution": "Some of these results are doubtful; see the notes after them.", "structure": {"cell": {"a": 8.477, "c": 23.767}, "sites": [["Rb", "9d", 0.5, 0, 0.5], ["Pu", "9e", 0.5, 0, 0], ["Sb", "3a", 0, 0, 0], ["Se", "6c", 0, 0, 0.2669], ["Se", "18h", 0.167, 0.833, 0.6025]], "relaxed_in": "r²SCAN+rVV10", "before_relaxation": {"source": "a calculated one from the Alexandria database", "space_group": "R-3m", "cell": {"a": 8.512, "c": 24.125}, "sites": [["Rb", "9d", 0.5, 0, 0.5], ["Pu", "9e", 0.5, 0, 0], ["Sb", "3a", 0, 0, 0], ["Se", "6c", 0, 0, 0.2689], ["Se", "18h", 0.1656, 0.8344, 0.6034]]}}, "values": {"formation_energy_eV_per_atom": -1.506, "energy_above_hull_meV_per_atom": 15, "cohesive_energy_eV_per_atom": 4.04, "band_gap_eV": 0.0, "states_at_fermi_level_per_eV_per_atom": 0.66, "unenhanced_sommerfeld_coefficient_mJ_per_K2_per_mol_of_atoms": 1.57, "density_g_per_cm3": 5.87, "volume_Å3_per_atom": 32.87, "magnetic_order": "ferromagnetic", "kind_of_order_is_decided_in_this_method": false, "net_moment_μB_per_formula_unit": 14.0, "formation_energy_with_spin_orbit_eV_per_atom": -1.498, "band_gap_with_spin_orbit_eV": 0.0, "states_at_fermi_level_with_spin_orbit_per_eV_per_atom": 0.75, "dimensions_of_bonding": 3, "is_polar": false, "nearest_neighbours_Å": {"Sb–Se": 2.88, "Pu–Se": 2.89, "Rb–Se": 3.42}, "neighbours": {"Rb": "6 Se (2 at 3.42 and 4 at 3.45 Å) [RbSe₆ octahedron, angles 76 to 104°]", "Pu": "6 Se (4 at 2.89 and 2 at 2.91 Å) [PuSe₆ octahedron, angles 85 to 95°]", "Sb": "6 Se at 2.88 Å [SbSe₆ octahedron, angles 85 to 95°]", "Se1": "3 Pu at 2.91 Å and 3 Rb at 3.42 Å", "Se2": "1 Sb at 2.88 Å, 2 Pu at 2.89 Å and 2 Rb at 3.45 Å"}, "lowest_mixture_of_other_formulas": [{"formula": "RbPuSe2", "space_group": "R-3m", "share_of_atoms": 0.533, "formation_energy_eV_per_atom": -1.82, "structure_is_by_analogy": true}, {"formula": "RbSbSe2", "space_group": "P-1", "share_of_atoms": 0.267, "formation_energy_eV_per_atom": -0.819, "structure_is_from": "the Materials Project"}, {"formula": "PuSe2", "space_group": "P2_1/c", "share_of_atoms": 0.2, "formation_energy_eV_per_atom": -1.658, "structure_is_by_analogy": true}], "energy_above_that_mixture_meV_per_atom": 15}, "notes_on_the_results": {"notes": ["Another state ties with parallel spins, which are shown by convention.", "Through its 6 Se, Pu shares edges with 4 Pu and 2 Sb. Through its 6 Se, Sb shares edges with 6 Pu. That count leaves out Rb.", "The magnetic order is undecided, since the lowest states are too close to rank with confidence.", "Any gap is under 0.05 eV. Its Fermi level lies less than 0.1 eV below a gap of about 0.4 eV, with 1 hole between them for every 15 atoms. r²SCAN puts the filled 5f levels of plutonium too high and the empty ones too low, which can close a gap, and then makes its magnetic order unreliable."]}, "run_times": {"relaxation_and_ground_state": ["The learned potential PET-OMat, first guess at the structure, which DFT may not use (15 atoms): 8 s on 4 vCPUs (Intel Xeon).", "r²SCAN+rVV10 single point (15 atoms, 25 k-points, spin-polarised): 2.2 min on 4 vCPUs (Intel Xeon).", "r²SCAN+rVV10 single point, 8 runs (spin-polarised): from 39 s (15 atoms, 100 k-points, light settings) to 4.7 min (30 atoms, 64 k-points, light settings) on 16 vCPUs (Intel Xeon), summing to 19 min.", "r²SCAN+rVV10 single point, 2 runs (64 k-points, spin-polarised, light settings): 13 min (30 atoms) and 2.2 h (60 atoms) on 32 vCPUs (Intel Xeon).", "r²SCAN+rVV10 relaxation (15 atoms, 108 k-points, spin-polarised, 6 steps): 5.2 min on 16 vCPUs (Intel Xeon).", "r²SCAN+rVV10 single point, with its SCF unconverged (60 atoms, 64 k-points, spin-polarised, light settings): 40 min on 16 vCPUs (AMD EPYC).", "r²SCAN+rVV10 single point with band energies, 2 runs (15 atoms, 6×6×6 k-mesh, spin-polarised): 98 s (bands at 31 k-points) and 3.3 min (bands at 65 k-points) on 16 vCPUs (Intel Xeon).", "r²SCAN+rVV10 single point with density of states (15 atoms, 50 k-points, 400-point k-mesh for the density of states, spin-polarised): 1.9 min on 16 vCPUs (Intel Xeon).", "r²SCAN+rVV10+SOC single point with density of states (15 atoms, 50 k-points, 400-point k-mesh for the density of states): 12 min on 16 vCPUs (Intel Xeon).", "Together these used 101 vCPU-hours."]}}